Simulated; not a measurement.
{"formula": "C", "space_group": "R-3m", "property": "relaxed structure and formation energy", "method": {"name": "r²SCAN+rVV10", "program": "dft", "known_error": "On layered crystals in our tests, it missed measured formation enthalpies by 0.08 eV per atom and volumes by 1.9% on average. Its competing phases and elements may have used any of our builds. Put on one zero, their energies agreed within 0.13 meV per atom in nine of ten, but about one magnetic run in fifty ended in another state."}, "notes": ["A learned potential took the relaxation's first steps, and DFT finished it. No distortion of lower symmetry was looked for, except any that an order of spins or orbitals brings, so the crystal may be unstable against one.", "The hull is built from a list of measured and predicted phases of these elements, in the same method. Most of those were relaxed by a learned potential and then loosely by DFT, which in a few left the potential's cell as it was.", "A label such as C1 counts that element's sites, in the structure's order.", "The measured crystal that matches it was made under high pressure, and may be only metastable at normal pressure.", "A real form can lie above another if it is made at high pressure or temperature. DFT can also misrank two forms, as r²SCAN puts rutile above anatase, and hcp Co above bcc."], "caution": "Some of these results are doubtful; see the notes after them.", "structure": {"cell": {"a": 9.15, "c": 24.509}, "sites": [["C", "18h", 0.1074, 0.8926, 0.1431], ["C", "18h", 0.1435, 0.8565, 0.0932], ["C", "36i", 0.0018, 0.1563, 0.3727], ["C", "36i", 0.0165, 0.291, 0.5947], ["C", "36i", 0.0328, 0.2389, 0.822], ["C", "36i", 0.0583, 0.4521, 0.8974]], "relaxed_in": "r²SCAN+rVV10", "before_relaxation": {"source": "a measured one from the Crystallography Open Database", "space_group": "R-3m", "cell": {"a": 9.175, "c": 24.568}, "sites": [["C", "18h", 0.1079, 0.8921, 0.1431], ["C", "18h", 0.1435, 0.8565, 0.0935], ["C", "36i", 0.0017, 0.1567, 0.3731], ["C", "36i", 0.0157, 0.2907, 0.5946], ["C", "36i", 0.0328, 0.2385, 0.822], ["C", "36i", 0.0573, 0.4517, 0.8972]]}}, "values": {"formation_energy_eV_per_atom": 0.436, "energy_above_hull_meV_per_atom": 436, "cohesive_energy_eV_per_atom": 7.27, "band_gap_eV": 0.8, "gap_is_direct": false, "least_direct_gap_eV": 0.9, "density_g_per_cm3": 2.02, "volume_Å3_per_atom": 9.87, "magnetic_order": "none", "dimensions_of_bonding": 2, "is_polar": false, "nearest_neighbours_Å": {"C–C": 1.35}, "neighbours": {"C1": "3 C (1 at 1.35 and 2 at 1.51 Å)", "C2": "3 C (1 at 1.35 and 2 at 1.47 Å)", "C3": "3 C (1 at 1.40, 1 at 1.42 and 1 at 1.45 Å)", "C4": "3 C (1 at 1.39, 1 at 1.42 and 1 at 1.47 Å)", "C5": "4 C at 1.50 to 1.60 Å", "C6": "3 C (1 at 1.39, 1 at 1.41 and 1 at 1.50 Å)"}}, "measured": ["Measured at an unlisted temperature: a = 9.175 Å and c = 24.568 Å (Chen et al., Chemical Physics Letters 356, 291, 2002; COD 8000216). That crystal was made under high pressure. The relaxed volume is 0.8% smaller. In the measured cell, the relaxed fractional coordinates put every atom within 0.02 Å of its measured place.", "Measured on C (phase not stated): band gap 5.47 eV (300 K).", "Measured on C (phase not stated): band gap 5.4 eV.", "Measured on C (phase not stated): cohesive energy 7.37 eV per atom.", "Measured on C (diamond, Fd-3m): cohesive energy 711 kJ/mol (0 K).", "Measured on C (phase not stated): density 3.5 g/cm³ (293 K, higher of two allotrope values).", "Measured on C (phase not stated): density 2.25 g/cm³.", "Measured on C (pyrolytic graphite, P63/mmc): density 2.3 g/cm³.", "Measured on C (diamond, Fd-3m): formation enthalpy 1.9 kJ/mol (298 K, calorimetry).", "Measured on C (diamond, Fd-3m): formation enthalpy 1.85 kJ/mol, or 0.01917 eV/atom (298 K, relative to graphite).", "Measured on C (diamond, Fd-3m): smallest direct gap 7.4 eV (300 K).", "Measured on C (diamond, Fd-3m): smallest direct gap 7.0 eV (approximate, optical spectrum threshold).", "Measured on C (diamond, Fd-3m): smallest direct gap 7.3 eV (Γ25'v to Γ15c).", "Measured: volume 9.95 Å³/atom (diffraction)."], "notes_on_the_results": {"notes": ["The strongest bonds, judged by their lengths, form layers, and the shortest contact between those is C–C at 3.38 Å.", "The formation energy is relative to graphite.", "Another structure of this formula, a measured one (COD 1200018) in space group R-3m too but with its atoms arranged differently, lies 436 meV per atom below the crystal. That structure has a formation energy of 0.000 eV per atom and 8.7 Å³ per atom, and is listed with 2 atoms in its primitive cell. On its own mesh of k-points, that structure's gap is 0.5 eV in r²SCAN+rVV10 (a full calculation, which looks between those k-points, may find it up to 1 eV narrower, or closed).", "No moments survive from a start with parallel spins.", "The band gap is indirect, from the zone-boundary point k = (0, 0, 1.5) to the zone-boundary point k = (0.5, 0, 0.5). The least direct gap lies at the zone-boundary point k = (0, 0, 1.5). Here k is in the reciprocal axes of the conventional cell.", "At its size, the gap in r²SCAN+rVV10 is typically 20 to 40% too narrow, by our tests, and can be under half the real one."]}, "run_times": {"relaxation_and_ground_state": ["r²SCAN+rVV10 single point (60 atoms, 16 k-points, spin-polarised): 24 s on 4 vCPUs (Intel Xeon 6975P-C).", "r²SCAN+rVV10 relaxation, 2 runs (60 atoms): 11 s (4×4×4 k-mesh, 2 steps) and 15 s (50 k-points, 8 steps) on 16 vCPUs (AMD EPYC).", "r²SCAN+rVV10 single point with band energies (60 atoms, 50 k-points, bands at 32 k-points): 29 s on 4 vCPUs (AMD EPYC 9R45).", "r²SCAN+rVV10 single point with band energies (60 atoms, 50 k-points, bands at 8 k-points): 3 s on one H100 GPU.", "Together these used 10 vCPU-minutes and 3 s of an H100."]}}